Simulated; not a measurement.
{"formula": "SmCuO2", "space_group": "R-3m", "property": "refractive index and optical absorption", "method": {"name": "r²SCAN by independent particles, moved to HSE06's gap, without excitons, local fields, phonons or spin–orbit coupling", "program": "our DFT code"}, "notes": ["The 4f electrons of Sm are held in the core, so every transition from or to them is missing, and the real crystal can absorb light below these onsets.", "The onsets share the error of HSE06's gap. In our tests on 80 compounds of Cu or Ag, HSE06 missed the measured gap by 0.35 eV on average, and was usually too narrow.", "Coordinates of k are in the reciprocal axes of the conventional cell.", "The remaining notes are on the crystal's structure and ground state.", "Sm is calculated as trivalent, with its 4f electrons held in the core, so their moment and levels are left out. Its PAW file is pslibrary's, regenerated with an added f projector that was set by agreement with VASP.", "r²SCAN binds monovalent Cu in oxides too weakly against divalent Cu and the metal, by about 0.1 eV for each Cu atom in our test against measurement. So it makes Cu₂O unstable against CuO and Cu, though the real one is stable. Sm's empty 4f level may really lie below the conduction band, and narrow the gap.", "r²SCAN puts Cu's and Ag's filled d levels too high, so such a compound's gap is typically 0.8 to 1.5 eV too narrow, and can close."], "values": {"refractive_index_at_long_wavelengths": 2.06, "electronic_permittivity": 4.24, "refractive_index_at_589_nm": 2.15, "refractive_index_at_589_nm_by_polarisation": {"across c": 2.2, "along c": 2.03}, "birefringence_at_long_wavelengths": 0.138, "birefringence_at_589_nm": 0.176, "abbe_number": 16, "onset_of_direct_absorption_at_1_per_μm_eV": 3.89, "onset_above_band_gap_eV": 0.09, "onset_of_direct_absorption_at_10_per_μm_eV": 4.0, "direct_absorption_at_589_nm_per_μm": 0, "efficiency_of_an_ideal_solar_cell_0.5_μm_thick_by_direct_absorption_percent": 0.1}, "structure": {"cell": {"a": 3.664, "c": 17.006}, "sites": [["Sm", "3a", 0, 0, 0], ["Cu", "3b", 0, 0, 0.5], ["O", "6c", 0, 0, 0.3941]], "relaxed_in": "r²SCAN", "starting_structure": "a measured one from the Crystallography Open Database"}, "ground_state": {"method": "r²SCAN", "program": "our DFT code", "energy_above_hull_meV_per_atom": 35, "magnetic_order_without_4f_moments": "none"}, "notes_on_the_results": {"notes": ["Every transition is moved up by 1.05 eV, which makes the least direct gap 3.89 eV, as in HSE06. The band gap in HSE06 is 3.80 eV, and without phonons nothing is absorbed between the two.", "The transition across r²SCAN's least direct gap, at the zone-boundary point k = (0.5, 0, 0.5), is allowed: its Kane energy 2|p|²/m is 1.60 eV, as a mean over polarisations (1.8 across c and 1.1 along c). Another strong transition lies only 0.09 eV higher, and isn't counted.", "Up to 11 eV, the mean ε₂, smoothed, has 5 peaks, of which the lowest in energy and the most prominent are 7.0 at 4.9 eV, 3.9 at 7.4 eV, 4.0 at 9.4 eV and 3.9 at 10.3 eV."], "on_the_method": {"known_error": "We have no test with 4f electrons held in the core, and in our tests on 54 other crystals with direct gaps over 1.2 eV, it missed the refractive index measured below the gap by 3% on average."}}, "run_times": {"this_property": ["Our DFT code, HSE06 single point with band energies (4 atoms, 196 k-points, bands at 4 k-points): 31 s on 16 vCPUs (AMD EPYC).", "Our DFT code, r²SCAN single point with independent-particle optics, 2 runs (4 atoms, 256 k-points): 5 s (1 k-point for the optics, 13 empty bands) and 59 s (20 empty bands) on 4 vCPUs (AMD EPYC).", "Together these used 13 vCPU-minutes."]}}